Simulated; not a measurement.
{"formula": "Ni6SnAs", "space_group": "P4/mmm", "property": "relaxed structure and formation energy", "method": {"name": "r²SCAN", "program": "dft", "known_error": "On alloys and other crystals with few anions or none in our tests, it missed measured formation enthalpies by 0.05 eV per atom and volumes by 1.5% on average. Its competing phases and elements may have used any of our builds. Put on one zero, their energies agreed within 0.13 meV per atom in nine of ten, but about one magnetic run in fifty ended in another state."}, "notes": ["A learned potential took the relaxation's first steps, and DFT finished it. No distortion of lower symmetry was looked for, except any that an order of spins or orbitals brings, so the crystal may be unstable against one.", "The values with spin–orbit coupling rest on a further run, with no atom moved. All the others leave it out.", "The hull is built from a list of measured and predicted phases of these elements, in the same method. Most of those were relaxed by a learned potential and then loosely by DFT, which in a few left the potential's cell as it was.", "In our tests the cohesive energies of 22 transition metals missed by 0.4 eV per atom on average, and a compound carries its elements' errors in proportion.", "The states at the Fermi level are averaged over about 0.1 eV.", "A label such as Ni1 counts that element's sites, in the structure's order.", "Our list of phases has no other structure of this formula, so none was compared.", "r²SCAN puts grey tin, the reference for Sn, about 0.1 eV per atom too far below white tin, the metal (against the real difference in Mehl et al., arXiv:2010.07168). So a metal's formation energy can be about 0.1 eV too high for each Sn atom, as our fit to measured intermetallics also finds, with a wide scatter. That changes its energy above the hull only where elemental Sn is a competing phase."], "structure": {"cell": {"a": 3.624, "c": 7.217}, "sites": [["Ni", "1a", 0, 0, 0], ["Ni", "1b", 0, 0, 0.5], ["Ni", "4i", 0, 0.5, 0.2634], ["Sn", "1c", 0.5, 0.5, 0], ["As", "1d", 0.5, 0.5, 0.5]], "relaxed_in": "r²SCAN", "before_relaxation": {"source": "a calculated one from the Alexandria database", "space_group": "P4/mmm", "cell": {"a": 3.67, "c": 7.288}, "sites": [["Ni", "1a", 0, 0, 0], ["Ni", "1b", 0, 0, 0.5], ["Ni", "4i", 0, 0.5, 0.2635], ["Sn", "1c", 0.5, 0.5, 0], ["As", "1d", 0.5, 0.5, 0.5]]}}, "values": {"formation_energy_eV_per_atom": -0.126, "energy_above_hull_meV_per_atom": 44, "cohesive_energy_eV_per_atom": 4.38, "band_gap_eV": 0.0, "states_at_fermi_level_per_eV_per_atom": 0.5, "unenhanced_sommerfeld_coefficient_mJ_per_K2_per_mol_of_atoms": 1.19, "density_g_per_cm3": 9.56, "volume_Å3_per_atom": 11.85, "magnetic_order": "none", "formation_energy_with_spin_orbit_eV_per_atom": -0.125, "band_gap_with_spin_orbit_eV": 0.0, "states_at_fermi_level_with_spin_orbit_per_eV_per_atom": 0.51, "dimensions_of_bonding": 3, "is_polar": false, "nearest_neighbours_Å": {"Ni–As": 2.49, "Ni–Ni": 2.49, "Ni–Sn": 2.56}, "neighbours": {"Ni1": "4 Sn at 2.56 Å and 8 Ni at 2.63 Å [cuboctahedron]", "Ni2": "8 Ni at 2.49 Å and 4 As at 2.56 Å", "Ni3": "8 Ni (2 at 2.49, 4 at 2.56 and 2 at 2.63 Å), 2 As at 2.49 Å and 2 Sn at 2.63 Å", "Sn": "12 Ni (4 at 2.56 and 8 at 2.63 Å) [cuboctahedron]", "As": "12 Ni (8 at 2.49 and 4 at 2.56 Å) [AsNi₁₂ cuboctahedron]"}, "shortest_distances_of_other_pairs_Å": {"Sn–Sn": 3.62}, "lowest_mixture_of_other_formulas": [{"formula": "Ni5SnAs", "space_group": "P4/mmm", "share_of_atoms": 0.875, "formation_energy_eV_per_atom": -0.193, "structure_is_from": "OQMD"}, {"formula": "Ni", "share_of_atoms": 0.125}], "energy_above_that_mixture_meV_per_atom": 44}, "notes_on_the_results": {"notes": ["Through its 4 As, Ni2 shares edges with 12 Ni, and corners with 20 Ni (Ni–As–Ni 121 to 180°). Through its 2 As, Ni3 shares edges with 3 Ni, and corners with 16 Ni (Ni–As–Ni 62 to 180°). That count leaves out Sn.", "The formation energy is relative to ferromagnetic fcc Ni, grey Sn and black As (not its usual form).", "The relaxed crystal is itself among the listed phases, one from Alexandria.", "No lower state came from starting with parallel spins."]}, "run_times": {"relaxation_and_ground_state": ["The learned potential PET-OMat, first guess at the structure, which DFT may not use (8 atoms): 15 s on 4 vCPUs (Intel Xeon).", "r²SCAN single point, 5 runs (8 atoms): from 6 s (384 k-points, light settings) to 13 s (968 k-points) on 4 vCPUs, summing to 56 s.", "r²SCAN relaxation (8 atoms, 384 k-points, 5 steps): 15 s on 4 vCPUs (AMD EPYC).", "r²SCAN single point with band energies (8 atoms, 486 k-points, bands at 234 k-points): 21 s on 4 vCPUs (AMD EPYC).", "r²SCAN single point with density of states (8 atoms, 216 k-points, 1,728-point k-mesh for the density of states): 14 s on 4 vCPUs (AMD EPYC).", "r²SCAN+SOC single point with density of states (8 atoms, 216 k-points, 1,728-point k-mesh for the density of states): 39 s on 16 vCPUs (Intel Xeon).", "Together these used 18 vCPU-minutes."]}}